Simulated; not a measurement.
{"formula": "Y2CrNiSi2C", "space_group": "Cm", "property": "plasma frequency and Fermi velocity", "method": {"name": "r²SCAN", "program": "The DFT code and BoltzTraP2 26.3.1", "known_error": "In our tests on 28 metals, its plasma frequencies missed the measured ones by 13% in the median and were mostly too high, most of all in the magnets Fe and FeSn, at 1.7 and 2.6 times the measured."}, "notes": ["BoltzTraP2 interpolated the bands from 516 irreducible k-points. The sums over the Fermi surface are at 300 K, without spin–orbit coupling. The plasma frequency is Drude's, unscreened. All electrons are taken to have one mean free path λ, which isn't calculated. Correlations that make electrons heavier are left out.", "These are the figures of the magnetic order that is given, and can change much with that order.", "The remaining notes are on the crystal's structure and ground state.", "r²SCAN puts the magnetic metals Cr, Fe and Co too low in energy beside many of their compounds, so one that has been made can seem unstable, most of all where that element is among its competing phases.", "r²SCAN can give a metal moments that are too large, or that the real one lacks, and can choose the wrong order."], "caution": "The crystal's structure or ground state is in some doubt; see the notes after the results.", "structure": {"cell": {"a": 10.693, "b": 3.903, "c": 6.879, "beta": 128.99}, "sites": [["Y", "2a", 0, 0, 0], ["Y", "2a", 0.1269, 0, 0.5855], ["Cr", "2a", 0.363, 0, 0.2031], ["Ni", "2a", 0.7666, 0, 0.381], ["Si", "2a", 0.408, 0, 0.5925], ["Si", "2a", 0.7073, 0, 0.9806], ["C", "2a", 0.5583, 0, 0.2878]], "relaxed_in": "r²SCAN", "starting_structure": "a calculated one from the Open Quantum Materials Database"}, "values": {"plasma_frequency_eV": 2.26, "rms_fermi_velocity_1e5_m_per_s": 2.63, "resistivity_times_mean_free_path_1e-16_ohm_m2": 26.8, "lowest_plasma_frequency_eV": 1.96, "highest_plasma_frequency_eV": 2.44, "resistivity_times_mean_free_path_along_best_axis_1e-16_ohm_m2": 22.4, "resistivity_times_mean_free_path_along_worst_axis_1e-16_ohm_m2": 35.8, "spin_polarisation_of_current_percent": 12}, "ground_state": {"method": "r²SCAN", "program": "dft", "energy_above_hull_meV_per_atom": 36, "magnetic_order": "ferromagnetic", "kind_of_order_is_decided_in_this_method": false}, "notes_on_the_results": {"notes": ["The plasma frequency is 2.44 eV normal to the ab plane, 2.35 along b and 1.96 along a, with a root mean square of 2.26.", "The resistivity times λ is 22.4 × 10⁻¹⁶ Ω m² at 4° from the normal to the ab plane, 25.5 along b and 35.8 at 4° from a, with a harmonic mean of 26.8.", "The mean plasma frequency is 1.69 eV for the majority spin and 1.50 eV for the minority spin, which add in squares. In these sums the two spins have 0.23 and 0.22 states per eV and atom, with root-mean-square velocities of 2.78 and 2.48 × 10⁵ m/s. With one relaxation time, the current's spin polarisation is 12%, in favour of the majority spin.", "The remaining notes are on the crystal's structure and ground state.", "The magnetic order is undecided, since the lowest states are too close to rank with confidence."]}, "run_times": {"this_property": ["r²SCAN single point with band energies, 3 runs (7 atoms, 1,152 k-points, spin-polarised): from 25 s (bands at 186 k-points) to 41 s (bands at 516 k-points) on 16 vCPUs (AMD EPYC), summing to 1.8 min.", "BoltzTraP2, band interpolation and Boltzmann transport, 2 runs (7 atoms, 8 bands): 3 s (186 irreducible k-points) and 3 s (516 irreducible k-points) on 4 vCPUs (AMD EPYC).", "Together these used 28 vCPU-minutes."]}}